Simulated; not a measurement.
{"formula": "KHTeOF4", "space_group": "P2_1", "property": "refractive index and optical absorption", "method": {"name": "r²SCAN by independent particles, moved to HSE06's gap, without excitons, local fields, phonons or spin–orbit coupling", "program": "dft", "known_error": "In our tests on 54 crystals with direct gaps over 1.2 eV, it missed the refractive index measured below the gap by 3% on average, while Abbe numbers were about a quarter too high, and absorption near the edge was often only half the measured."}, "notes": ["If p, d or f levels of Te form a band edge, spin–orbit coupling mixes them, which can brighten a weak or forbidden transition, though not one that parity forbids.", "The onsets share the error of HSE06's gap. In our tests on 19 crystals other than halides to which it gave over 6 eV, HSE06 missed the measured gap, mostly an edge of absorption, by 0.65 eV on average, and was usually too narrow.", "Coordinates of k are in the reciprocal axes of the conventional cell.", "The remaining notes are on the crystal's structure and ground state.", "The gap of a halide in r²SCAN is typically 25 to 35% too narrow, by our tests."], "caution": "Some of these results are doubtful; see the notes after them.", "values": {"refractive_index_at_long_wavelengths": 1.55, "electronic_permittivity": 2.39, "refractive_index_at_589_nm": 1.56, "refractive_index_at_589_nm_by_polarisation": {"at 20° from c": 1.52, "along b": 1.58, "at 36° from a": 1.59}, "birefringence_at_long_wavelengths": 0.073, "birefringence_at_589_nm": 0.078, "abbe_number": 48, "onset_of_direct_absorption_at_1_per_μm_eV": 6.98, "onset_above_band_gap_eV": 0.21, "onset_of_direct_absorption_at_10_per_μm_eV": 7.03, "direct_absorption_at_589_nm_per_μm": 0, "efficiency_of_an_ideal_solar_cell_0.5_μm_thick_by_direct_absorption_percent": 0.0}, "structure": {"cell": {"a": 4.965, "b": 6.824, "c": 7.575, "beta": 105.94}, "sites": [["K", "2a", 0.1686, 0, 0.2911], ["H", "2a", 0.25, 0.4582, 0.3713], ["Te", "2a", 0.4436, 0.9358, 0.8294], ["O", "2a", 0.4304, 0.393, 0.3844], ["F", "2a", 0.0866, 0.0158, 0.6321], ["F", "2a", 0.1722, 0.3418, 0.0387], ["F", "2a", 0.3389, 0.6509, 0.7809], ["F", "2a", 0.4009, 0.7038, 0.179]], "relaxed_in": "r²SCAN", "starting_structure": "a calculated one from the Materials Project"}, "ground_state": {"method": "r²SCAN", "program": "dft", "energy_above_hull_meV_per_atom": 0, "magnetic_order": "none"}, "notes_on_the_results": {"notes": ["Every transition is moved up by 0.93 eV, which makes the least direct gap 6.97 eV, as in HSE06. The band gap in HSE06 is 6.77 eV, and without phonons nothing is absorbed between the two.", "The transition across r²SCAN's least direct gap, at the zone-boundary point k = (0.5, 0, 0), is weak: its Kane energy 2|p|²/m is 0.02 eV, as a mean over polarisations. The first transition at that point whose mean Kane energy is 1 eV or more lies 0.06 eV higher. But absorption is strong just above that gap, so the transition across the least direct gap doesn't describe the edge.", "The polarisations' onsets lie close together: their spread, from where one reaches 1 per μm to where all do, is 0.01 eV.", "Up to 14 eV, the mean ε₂, smoothed, has peaks of 3.6 at 7.5 eV, 2.3 at 10.3 eV and 1.4 at 13.2 eV.", "Spin–orbit coupling, which is left out, narrows the least direct gap by 0.09 eV, and may move the onsets by as much.", "The remaining notes are on the crystal's structure and ground state.", "The crystal's relaxation moved far from the starting structure."]}, "run_times": {"this_property": ["HSE06 single point with band energies (16 atoms, 24 k-points, bands at 7 k-points): 39 s on 16 vCPUs (AMD EPYC).", "r²SCAN single point with independent-particle optics, 2 runs (16 atoms, 60 k-points): 26 s (1 k-point for the optics, 35 empty bands) and 7.3 min (56 empty bands) on 4 vCPUs (AMD EPYC).", "Together these used 41 vCPU-minutes."]}}